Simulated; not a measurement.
{"formula": "Fe5Rh", "space_group": "P4/mmm", "property": "magnetocrystalline anisotropy and orbital moments", "method": {"name": "r²SCAN with spin–orbit coupling, in the projected form, by second variation, summed by tetrahedra", "program": "dft", "known_error": "On 20 ferromagnetic metals in our tests, given their measured structures and orders, it had the measured easy direction for 16 and the anisotropy constant within a factor of two for 10, but another order can reverse its sign. r²SCAN has no unique form for spins that can tilt. On 60 random magnets with small cells, in the DFT code but with smearing, older PAW data and coarser k-meshes, the spin–orbit part in its multicollinear form, which we trust less, differed from the projected form's by a median of 21%, and had the other sign for 6. In the projected form, second variation came within 10% of self-consistent runs for 56 of the 58 of those that had both."}, "notes": ["The anisotropy is for 0 K, and includes the dipolar energy. We haven't tested the orbital moments against measurements.", "An element's sites are numbered as they come in the structure.", "The remaining notes are on the crystal's structure and ground state.", "r²SCAN can give a metal moments that are too large, or that the real one lacks, and can choose the wrong order."], "caution": "Some of these results are doubtful; see the notes after them.", "values": {"anisotropy_constant_MJ_per_m3": 0.036, "anisotropy_energy_meV_per_magnetic_atom": 0.0033, "easy_axis": "c", "direction_is_clear_of_the_k_point_error": false, "spin_magnetisation_T": 2.35, "orbital_moments_μB": {"spins along c": {"Fe1": 0.048, "Fe2": 0.052, "Fe3": 0.049, "Rh": 0.058}, "spins along a": {"Fe1": 0.05, "Fe2": 0.054, "Fe3": 0.05, "Rh": 0.059}}}, "structure": {"cell": {"a": 2.906, "c": 8.733}, "sites": [["Fe", "1a", 0, 0, 0], ["Fe", "2g", 0, 0, 0.3241], ["Fe", "2h", 0.5, 0.5, 0.1608], ["Rh", "1d", 0.5, 0.5, 0.5]], "relaxed_in": "r²SCAN", "starting_structure": "a calculated one from the Alexandria database"}, "ground_state": {"method": "r²SCAN", "program": "dft", "energy_above_hull_meV_per_atom": 0, "magnetic_order": "ferromagnetic"}, "notes_on_the_results": {"notes": ["Spin–orbit coupling is added to the collinear state by second variation. In r²SCAN the spin moments within atomic spheres are Fe1 2.83, Fe2 3.13, Fe3 2.80, Rh 0.96 μB. The magnetic atoms are taken to be those of Fe1, Fe2 and Fe3.", "The easy axis comes out as c. Spins at right angles to it, along a, cost 0.0033 meV per magnetic atom more, so K = 0.0357 MJ/m³, to within about 0.0193 from the k-points and how they are summed. K is too near its error, so which direction is easier isn't settled.", "In meV per magnetic atom, the energy along a less that along c is made of +0.0114 from spin–orbit coupling in second variation with smearing, +0.0003 from removing the smearing and −0.0084 from the dipolar fields between the atoms (without a sample's shape). Half the change in each element's spin–orbit energy is Fe −0.0156, Rh +0.0269. That splits what two elements cause together equally between them, and would add up to the first part if second order were exact.", "Orbital moments are means over a site's atoms, projected on orthogonalised (Löwdin) atomic orbitals, in second variation, and positive where parallel to the atom's spin.", "The anisotropy field 2|K|/M would be 0.0381 T and the hardness 0.09, but no field, magnetic hardness or energy product is given as a value, since K's sign isn't settled.", "The dipolar part is summed over the spin density of the run without spin–orbit coupling. It leaves out each atom's field on itself, taking an atom to be all the points that lie nearest to it. With touching spheres as the atoms, it would be −0.0082 meV per magnetic atom, in place of −0.0084.", "In its projected form, r²SCAN sees the spin density only along the direction that is being tested, so a tilt of the spins away from that direction has no exchange field.", "The finest k-mesh has 3,888 points. The directions' energies are summed on it by tetrahedra, which have no smearing but converge more slowly with the k-mesh. The density, the spin and orbital moments and the elements' shares have a Gaussian smearing of 0.1 eV. The PAW data and the cutoff, of 561 eV, are the defaults of the DFT code.", "The remaining notes are on the crystal's structure and ground state.", "The ground state leaves out spin–orbit coupling, which is strong on Rh, and can change or remove the moments, and with them the order and any gap."]}, "run_times": {"this_property": ["r²SCAN single point (6 atoms, 486 k-points, spin-polarised): 11 s on 4 vCPUs (Intel Xeon).", "NumPy and SciPy, dipolar sum over the spin density: 2 s on 4 vCPUs (Intel Xeon).", "r²SCAN single point with force-theorem magnetic anisotropy, continued from the converged state (6 atoms, 486 k-points, 3,888-point k-mesh for the non-self-consistent bands, spin-polarised): 1.7 min on 4 vCPUs (Intel Xeon).", "Together these used 7.8 vCPU-minutes."]}}